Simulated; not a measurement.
{"formula": "Ce2OSBr2", "space_group": "Pmc2_1", "property": "effective masses", "method": {"name": "r²SCAN+rVV10 without spin–orbit coupling or phonons, as the bare bands' conductivity masses, averaged over each edge's carriers at 300 K", "program": "The DFT code and BoltzTraP2 26.3.1", "known_error": "We have no test on magnets or on bands as narrow as its holes', whose masses depend strongly on the functional, and whose real carriers often hop as small polarons."}, "notes": ["The layers lie in the ac plane.", "A carrier's mass is the harmonic mean over directions.", "The distance to the next band is the least at one k-point, among the states within 0.1 eV of the edge.", "The masses are averaged over magnetic domains.", "The moments are held in their order, which a real crystal may have lost at 300 K. Another order, even of nearly the same energy, can halve or double a heavy mass.", "Values are capped at 50 mₑ. A heavier mass is only rough, and the interpolation's noise can make it far too light.", "The remaining notes are on the crystal's structure and ground state.", "r²SCAN leaves the 4f electron of trivalent Ce at the Fermi level, which can make an insulator a metal. A partly filled 4f shell has several states in r²SCAN, and a calculation can end in one that is up to 0.1 eV per atom above the lowest.", "Beside the open 4f shell of trivalent Ce, Eu or Yb, the gap in r²SCAN+rVV10 usually opens at the 4f levels, and was 4 to 8 times too narrow in our tests on five oxides.", "r²SCAN+rVV10 can choose the wrong magnetic order, or give one to a crystal that really has none."], "caution": "Some of these results are doubtful; see the notes after them.", "values": {"electron_mass_mₑ": 2.9, "electron_masses_by_direction_mₑ": {"along a": 1.9, "along c": 2.1, "along b": 30}, "electron_mass_within_layers_mₑ": 2.0, "electron_density_of_states_mass_mₑ": 2.8, "effective_density_of_conduction_states_at_300_K_per_cm3": 1.2e+20, "distance_to_the_next_conduction_band_of_its_spin_eV": 0.1, "hole_mass_mₑ": "over 50", "hole_masses_by_direction_mₑ": {"along c": "over 50", "along a": "over 50", "along b": "over 50"}, "hole_mass_within_layers_mₑ": "over 50", "hole_density_of_states_mass_mₑ": 35, "effective_density_of_valence_states_at_300_K_per_cm3": 5.3e+21, "distance_to_the_next_valence_band_of_its_spin_eV": 0.0}, "structure": {"cell": {"a": 4.084, "b": 10.575, "c": 7.232}, "sites": [["Ce", "2a", 0, 0.0735, 0], ["Ce", "2b", 0.5, 0.2351, 0.4114], ["O", "2a", 0, 0.1326, 0.3409], ["S", "2b", 0.5, 0.057, 0.6998], ["Br", "2a", 0, 0.401, 0.5875], ["Br", "2b", 0.5, 0.2957, 0.0172]], "relaxed_in": "r²SCAN+rVV10", "starting_structure": "a calculated one from the Alexandria database"}, "ground_state": {"method": "r²SCAN+rVV10", "program": "dft", "energy_above_hull_meV_per_atom": 80, "magnetic_order": "antiferromagnetic", "kind_of_order_is_decided_in_this_method": false}, "notes_on_the_results": {"notes": ["Holes: 500 mₑ along c, 3100 along a and 5100 along b, with a harmonic mean of 1200. Within the layers the mass runs from 500 mₑ along c to 3100 along a, with a harmonic mean of 870. Their density-of-states mass, with all bands and valleys, is 35.4 mₑ. Two bands of one spin meet at the edge, to within 5 meV.", "The gap of these bands, 0.41 eV, is well under HSE06's, 2.62, so their edges may be other states than the real ones, or have other shapes.", "The conduction band may be cerium's 4f, which r²SCAN misplaces.", "The magnetic cell is twice as large as the crystal's primitive cell. That folds the bands, so the next band can be the same one, brought from another wavevector.", "The remaining notes are on the crystal's structure and ground state.", "One compound that might be among its lowest competing phases, Ce₁₀OS₁₄ (from the Materials Project, space group I4_1/acd, with 100 atoms in its primitive cell), went uncalculated, so the energy above the hull may be too low.", "The magnetic order is undecided, since the states that were compared may fill their orbitals differently."]}, "run_times": {"this_property": ["r²SCAN+rVV10 single point with band energies, 5 runs (24 atoms, 72 k-points, spin-polarised): from 22 min (bands at 30 k-points) to 35 min (bands at 320 k-points) on 16 vCPUs (Intel Xeon), summing to 2.1 h.", "BoltzTraP2, band interpolation and Boltzmann transport (24 atoms, 20 bands, 178 irreducible k-points): 4 s on 4 vCPUs (AMD EPYC).", "Together these used 34 vCPU-hours."]}}